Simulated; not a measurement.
{"formula": "MnPtSnO6", "space_group": "P4_2nm", "property": "Mössbauer parameters", "of": {"nucleus": "119Sn"}, "method": {"name": "r²SCAN", "program": "dft", "known_error": "In our tests its isomer shifts missed 27 measured ones by 0.12 mm/s on average, and its splittings were typically a quarter off, and too large for tin(II)."}, "notes": ["Those differ slightly, which adds to the error of any difference between the runs, and can by itself fail a check.", "The parameters are for atoms at rest. Velocities are for the γ ray of 23.87 keV. They are calculated without the U, on the structure and in the magnetic order that r²SCAN+U gave. The splitting has the sign of eQVzz, for the excited level's tabulated quadrupole moment Q of −132 mb (Stone, IAEA, INDC(NDS)-0833, 2021).", "The hyperfine field rests on the calculated magnetic order, leaves out its orbital and dipolar parts, and isn't given as a value. At Sb in Pd₂MnSb it was 15% too large (Phys. Rev. C 13, OSTI 7362589).", "The isomer shift is against CaSnO₃ or SnO₂, from the density at the nucleus by a straight line that is fitted to the measured shifts of 27 sites. How well it ranks similar crystals hasn't been tested.", "Spin–orbit coupling is left out, which can move the gradients at and beside Pt and Sn. In our tests it moved some heavy elements' by next to nothing, and Bi's in Bi₂Se₃ by over half.", "The gradients are those of the magnetic state, whose order, uneven filling of the orbitals or slight distortion can give a site a gradient or an asymmetry that the structure's symmetry forbids.", "Where the asymmetry is near 1, the signs and Vzz's axis say little.", "The remaining notes are on the crystal's structure and ground state.", "In our tests on oxides, the gap in r²SCAN with a U missed measured ones by 0.5 eV on average, and was about as often too wide as too narrow.", "r²SCAN+U can choose the wrong magnetic order, or give one to a crystal that really has none."], "structure": {"cell": {"a": 4.567, "c": 9.283}, "sites": [["Mn", "2a", 0, 0, 0], ["Pt", "2a", 0, 0, 0.3345], ["Sn", "2a", 0, 0, 0.6676], ["O", "4c", 0.1839, 0.1839, 0.1597], ["O", "4c", 0.1915, 0.1915, 0.8413], ["O", "4c", 0.202, 0.202, 0.4993]], "relaxed_in": "r²SCAN+U (U = 1.7 eV on Mn)", "starting_structure": "a calculated one from the Alexandria database"}, "values": {"sites": {"Sn": {"isomer_shift_mm_per_s": 0.15, "quadrupole_splitting_mm_per_s": 0.57, "Vzz_1e21_V_per_m2": -6.16, "asymmetry": 0.86, "Vzz_axis": "along c", "contact_hyperfine_field_T": null}}}, "ground_state": {"method": "r²SCAN+U", "program": "dft", "energy_above_hull_meV_per_atom": 44, "magnetic_order": "antiferromagnetic"}, "notes_on_the_results": {"notes": ["At Sn the calculation gives a contact hyperfine field of size 8.2 T.", "By Löwdin's projections, Sn's valence shell holds 0.82 s and 1.45 p electrons, of which the p orbital along the axis of Vzz holds 0.49 electrons, and the two across it 0.48 each on average. These counts move charge from anions to cations, so they compare only between sites with like neighbours, and to about 0.03 electron. In our tests an imbalance of under 0.2 electron followed the gradient poorly. In a few test crystals an s electron was worth about +3.6 mm/s of shift, and a p electron −0.4."]}, "run_times": {"this_property": ["r²SCAN single point, 2 runs (36 atoms, spin-polarised): 9 s (24 k-points) and 37 s (108 k-points) on 16 vCPUs (AMD EPYC).", "r²SCAN single point with electric field gradients (36 atoms, 108 k-points, spin-polarised): 48 s on 16 vCPUs (AMD EPYC).", "r²SCAN single point (36 atoms, 108 k-points, spin-polarised): 80 s on 16 vCPUs (AMD EPYC).", "Together these used 46 vCPU-minutes."]}}